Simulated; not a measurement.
{"formula": "La3AuZn3", "space_group": "Imm2", "property": "Bader charges", "method": {"name": "r²SCAN, with Bader's analysis of the density", "program": "our DFT code", "known_error": "In our tests on over 100 crystals, our DFT code's and VASP's mean charges of an element differed by 0.01 e in the median, and by about 0.3 e at most, in perchlorates, where our DFT code's match a calculation with all the electrons."}, "notes": ["Sites are numbered by element in the order of the structure's list, and are given only where an element's atoms differ by 0.05 e or more.", "A Bader charge is not an oxidation state: in a salt it's usually smaller, and in an alloy it also counts how the atoms share the space.", "Our own script averages the atoms' charges, and gives any maximum of the density on a bond between two like atoms of a non-metal or metalloid to those atoms.", "Electrons between the atoms, as in an electride, count as an atom's unless the density has a maximum there.", "The values leave out spin–orbit coupling."], "caution": "The crystal's structure or ground state is in some doubt; see the notes after the results.", "structure": {"cell": {"a": 3.81, "b": 4.597, "c": 20.301}, "sites": [["La", "2a", 0, 0, 0], ["La", "2a", 0, 0, 0.3778], ["La", "2b", 0, 0.5, 0.1859], ["Au", "2b", 0, 0.5, 0.6239], ["Zn", "2a", 0, 0, 0.5495], ["Zn", "2a", 0, 0, 0.8228], ["Zn", "2b", 0, 0.5, 0.7553]], "relaxed_in": "r²SCAN", "starting_structure": "a calculated one from the Alexandria database"}, "values": {"mean_charges_e": {"La": 1.21, "Au": -1.33, "Zn": -0.76}, "charges_of_unlike_sites_e": {"La1": 1.1, "La2": 1.03, "La3": 1.48, "Zn1": -0.75, "Zn2": -0.98, "Zn3": -0.55}, "mean_basin_volumes_Å3": {"La": 26.0, "Au": 27.9, "Zn": 23.9}}, "ground_state": {"method": "r²SCAN", "program": "our DFT code", "energy_above_hull_meV_per_atom": 50, "magnetic_order": "none", "kind_of_order_is_decided_in_this_method": false}, "notes_on_the_results": {"notes": ["The remaining notes are on the crystal's structure and ground state.", "The magnetic order is undecided, since the lowest states are too close to rank with confidence."]}, "run_times": {"this_property": ["Our DFT code, r²SCAN single point with Bader charges (7 atoms, 560 k-points): 54 s on 4 vCPUs (AMD EPYC)."]}}